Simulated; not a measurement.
{"material": "amorphous In₂O₃", "defect": "Mg in place of In", "method": "These results are calculated by density functional theory, in the hybrid HSE06 unless a key names another functional. The film is modelled by 6 periodic cells, with no surface, which were chosen from 8 for a low energy and a wide gap. First the learned potential PET-MAD-S 1.6 quenched them from the melt at about 60 K/ps, with springs to keep hot anions from pairing. r²SCAN then aged each by keeping whichever of over 100 local disturbances lowered it, and r²SCAN+rVV10 relaxed it to zero stress. Plain r²SCAN then relaxed its atoms once more. Each site is a random In atom of a cell. The film only relaxes about the defect, and isn't melted or annealed with it, so an impurity that was there during growth may be bonded otherwise. Our plane-wave PAW DFT code relaxed each charge at fixed volume and spin, first in r²SCAN (500 eV) from distorted starts and from the neighbouring charges' structures, and then in HSE06 (450 eV) from the best of those, at the k-point (¼, ¼, ¼), with Γ too for the band edges. Spin–orbit coupling and zero-point motion are left out. Charged cells have Kumagai and Oba's correction, and vertical levels that of Gake et al., both in our own code, with the film's dielectric constants from perturbation theory in r²SCAN, at Γ in one to three of its cells.", "known_error": "In our tests, mostly on vacancies, H and main-group guests in oxides and nitrides, a site's thermodynamic level in HSE06 moved by 0.05 eV in VASP at the same structures (root mean square), by 0.2 in a cell four times as large, and by 0.2 with 60% more starts, which moved a mean of six sites by 0.1. Most hardly moved, and a few by 1 eV or more. Those starts moved HSE06's vertical levels by 0.4 eV, and formation energies in both HSE06 and r²SCAN by 0.2, apart from two sites in Si₃N₄. Where we compared them, HSE06's gaps of such cells lay from about 1.5 eV under measured ones (SiO₂ and AlN) to about 1 over (Nb₂O₅), so whether a level near an edge is in a real film's gap isn't settled.", "check_against_measurements": "In HSE06, eleven vertical levels in amorphous oxides were 0.9 eV from measured absorption, photoemission and detrapping energies (root mean square), which misses our bar of 0.6, though an absorption also has the attraction that these leave out. The error in a change was 1.2 eV, against 2.1 for predicting none. HSE06's thermodynamic levels in two silicate glasses failed against redox potentials in melts: under 80% of pairs were in order, and changes were worse than predicting none. A melt compensates each charge and these cells don't, and the errors follow the defect's charge, by about 1 eV for each unit.", "definitions": "A level is the Fermi level at which two relaxed charges are equal in energy, whatever barrier lies between them. A vertical level keeps the atoms of its first charge, and has no attraction between electron and hole. Each method's edges are its own highest filled and lowest empty levels of the same cell with nothing added. They can be tail states, and they and the film's own traps can lie on the miscoordinated atoms that a fast quench leaves. U is the level at which a charge gains an electron less that at which it loses one. It is given only at sites where every carrier is on or beside the defect, and the spin on the Mg changes in both steps with no bond between anions made or broken, so its mean needn't be the difference of the mean levels. A carrier counts as spread if under about half of it lies in a sphere of 15 atoms' volume. So small a cell can't hold a shallow, hydrogen-like state. A state with no unpaired electron is spin-restricted. Each method has its own state of each charge, which is the lowest that it found, except that one with a spread carrier has to be 0.7 eV lower to count, and one with a carrier trapped elsewhere 0.5 eV. Charges that weren't tried can be lower, as the film itself can trap further carriers. A bond is any contact within 0.45 Å of the covalent radii's sum that no third atom bridges at over 80°. Formation energies have the Fermi level at the method's own valence edge, and exchange atoms with hcp Mg and tetragonal In. They leave out what the glass itself gained, where undoing the defect shows a gain. If the Mg held all the change, its formal valence would be the charge plus 3. An atom's spin or share is that in its Voronoi cell.", "charges_tried": ["0", "−1"], "site": "6 of 6", "place_angstrom": [10.16, 5.12, -0.29], "bonds_of_the_In_that_was_there_in_r2scan": "O at 2.11, O at 2.12, O at 2.15, O at 2.17, O at 2.20, O at 2.27 Å", "the_host_cells_atoms_by_number_of_bonds_in_r2scan": {"In": {"4": 2, "5": 14, "6": 26}, "O": {"3": 18, "4": 45}}, "structure_before_relaxing_made_from_the_r2scan_host": {"lattice_angstrom": [[11.259, -0.035, -0.654], [-0.027, 11.028, 0.091], [-0.638, 0.089, 11.024]], "positions_angstrom": {"In1": [0.72, 10.88, 9.2], "In2": [7.15, 8.45, 10.65], "In3": [4.49, 6.58, 10.65], "In4": [0.12, 1.04, 3.7], "In5": [6.17, 4.48, 4.5], "In6": [6.63, -0.08, 4.91], "In7": [7.61, 6.42, 7.94], "In8": [10.41, 7.83, 2.29], "In9": [1.18, 4.99, 9.66], "In10": [8.27, 10.17, 2.39], "In11": [10.81, 8.02, 9.07], "In12": [3.63, 9.6, 10.62], "In13": [7.71, 7.74, 4.87], "In14": [8.23, 2.53, 2.06], "In15": [1.79, 7.67, 4.61], "In16": [1.99, 6.27, 1.59], "In17": [2.97, 4.67, 5.1], "In18": [6.49, 0.82, 10.46], "In19": [0.87, 2.53, 6.79], "In20": [9.32, 2.75, 8.66], "In21": [5.06, 8.12, 2.64], "In22": [4.71, 7.29, 5.83], "In23": [-0.7, 5.95, 6.53], "In24": [1.87, 10.05, 2.02], "In25": [1.62, 2.41, 0.79], "In26": [3.01, 10.61, 6.04], "In27": [4.08, 4.63, 8.11], "In28": [4.63, 3.55, 1.15], "In29": [5.5, 9.62, 8.06], "In30": [9.04, 2.07, 5.19], "In31": [2.17, 7.76, 7.84], "In32": [10.31, 10.77, -0.1], "In33": [6.56, 4.09, 10.12], "In34": [7.63, 5.96, 1.83], "In35": [10.71, 9.65, 5.24], "In36": [3.25, 1.99, 3.69], "In37": [8.71, 10.1, 7.73], "In38": [6.27, 1.98, 7.12], "In39": [0.11, 4.35, 3.65], "In40": [3.28, 1.84, 8.97], "In41": [5.28, 0.47, 1.94], "O42": [10.8, 5.76, 1.65], "O43": [1.98, 3.65, 8.28], "O44": [2.46, 2.71, 5.44], "O45": [6.4, 7.57, 1.16], "O46": [0.03, 9.66, 11.04], "O47": [4.36, 3.42, 9.99], "O48": [8.71, 8.06, 8.79], "O49": [2.01, 0.73, 7.52], "O50": [0.33, 6.61, 8.25], "O51": [1.97, 5.71, 3.6], "O52": [1.72, 1.25, 10.27], "O53": [8.78, 3.69, 0.42], "O54": [10.75, 9.52, 7.48], "O55": [9.86, 0.67, 8.89], "O56": [3.73, 7.26, 1.06], "O57": [8.85, 0.79, 0.81], "O58": [7.88, 0.71, 6.55], "O59": [6.47, 7.98, 6.83], "O60": [3.58, 1.78, 1.6], "O61": [7.17, 2.28, 9.05], "O62": [5.83, 5.66, 8.89], "O63": [2.01, 9.12, 9.42], "O64": [6.0, 6.63, 4.13], "O65": [10.35, 10.03, 3.13], "O66": [0.6, 0.63, 1.64], "O67": [1.29, 2.82, 2.88], "O68": [7.2, 10.22, 9.25], "O69": [0.07, 6.41, 10.91], "O70": [4.99, 0.82, 3.92], "O71": [8.54, 7.45, 2.99], "O72": [7.96, 0.91, 3.56], "O73": [4.39, 3.87, 3.46], "O74": [1.46, 9.16, 6.14], "O75": [-1.11, 3.02, 7.43], "O76": [10.92, 0.86, 5.14], "O77": [4.58, 0.19, 9.49], "O78": [11.7, 4.45, 5.03], "O79": [3.84, 8.84, 7.1], "O80": [8.66, 9.43, 5.66], "O81": [3.89, 9.91, 1.58], "O82": [-0.4, 3.61, 10.58], "O83": [6.63, 9.36, 3.66], "O84": [3.76, 8.4, 4.26], "O85": [5.19, 0.07, 6.49], "O86": [10.0, 2.68, 3.29], "O87": [10.95, 7.44, 4.43], "O88": [6.58, 10.27, 0.96], "O89": [7.65, 4.31, 3.07], "O90": [8.5, 6.41, -0.04], "O91": [9.36, 9.09, 0.81], "O92": [2.63, 6.5, 6.2], "O93": [7.21, 3.11, 5.65], "O94": [1.22, 8.18, 2.58], "O95": [2.67, 4.4, 0.62], "O96": [8.54, 6.17, 6.06], "O97": [4.43, 2.69, 7.41], "O98": [2.13, 0.1, 3.97], "O99": [5.13, 8.39, 9.74], "O100": [6.36, 2.08, 1.05], "O101": [3.0, 6.17, 9.16], "O102": [8.54, 4.75, 8.85], "O103": [4.83, 5.14, 6.11], "O104": [6.05, 4.98, 0.72], "Mg105": [10.16, 5.12, -0.29]}}, "gap_in_hse06_ev": 1.91, "gap_in_r2scan_ev": 0.88, "levels": [{"charges": "0/−1", "above_valence_edge_in_hse06_ev": 0.87, "below_conduction_edge_in_hse06_ev": 1.04, "above_valence_edge_in_r2scan_ev": 0.19, "notes_on_hse06": ["Here the spin changes on the atoms beside the Mg, and hardly on the Mg itself."]}], "vertical_levels": [{"from_charge": "0", "to_charge": "−1", "above_valence_edge_in_hse06_ev": 2.6, "below_conduction_edge_in_hse06_ev": -0.69, "notes_on_hse06": ["Here it lies within the conduction band."]}], "states_in_hse06": [{"charge": "0", "unpaired_electrons": 1, "carriers": "on or beside the defect", "lowest_of_the_charges_tried_at_fermi_levels": "below 0.87 eV", "formation_energy_in_r2scan_ev": -0.46, "bonds_of_the_added_Mg": "O at 2.06, O at 2.07, O at 2.11, O at 2.17, O at 2.22, O at 2.23 Å", "atoms_with_most_spin": [{"atom": "O90", "spin": 0.67, "from_the_added_atom_angstrom": 2.2, "bonds": "In at 2.12, Mg at 2.23, In at 2.40 Å"}, {"atom": "O48", "spin": 0.3, "from_the_added_atom_angstrom": 3.5, "bonds": "In at 2.10, In at 2.15, In at 2.26 Å"}], "other_minima": [{"uncorrected_energy_over_this_in_hse06_ev": 0.14, "unpaired_electrons": 1}], "unpaired_electrons_tried_in_either_method": [1], "starts": {"HSE06": 3, "r²SCAN": 10}, "largest_force_ev_per_angstrom": 0.015, "relaxed_positions_of_atoms_that_moved_over_0.15_angstrom": {"In2": [6.99, 8.63, 10.84], "In12": [3.48, 9.57, 10.58], "In34": [7.71, 5.75, 1.82], "O45": [6.53, 7.42, 1.2], "O48": [8.88, 8.07, 8.72], "O53": [8.65, 4.15, 0.61], "O71": [8.62, 7.16, 3.03], "O89": [7.52, 4.19, 3.13], "O90": [8.63, 6.73, -0.63]}}, {"charge": "−1", "unpaired_electrons": 0, "lowest_of_the_charges_tried_at_fermi_levels": "above 0.87 eV", "formation_energy_in_r2scan_ev": -0.27, "correction_included_in_hse06_ev": 0.24, "bonds_of_the_added_Mg": "O at 2.04, O at 2.06, O at 2.08, O at 2.12, O at 2.18, O at 2.31 Å", "unpaired_electrons_tried_in_either_method": [0], "starts": {"HSE06": 2, "r²SCAN": 7}, "largest_force_ev_per_angstrom": 0.012, "relaxed_positions_of_atoms_that_moved_over_0.15_angstrom": {"In34": [7.74, 5.84, 1.71], "O53": [8.76, 3.89, 0.54], "O71": [8.59, 7.24, 3.02]}}]}